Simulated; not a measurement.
{"material": "KNbO₃/CaZrO₃ on CaZrO₃(001)", "family": "junctions of perovskite oxides", "design": {"substrate": "CaZrO3", "face": "001", "first": "KNbO3", "second": "CaZrO3"}, "junction": "KNbO₃/CaZrO₃ on CaZrO₃(001)", "structure": "perovskite", "substrate": "CaZrO₃", "face": "(001)", "method": {"program": "dft", "version": "0.2.0 for most permittivities and relaxations of superlattices", "settings": "PAW at 520 eV. Each layer is relaxed in r²SCAN as a strained bulk crystal. Its band edges are those of a dielectric-dependent hybrid, which is PBE0 with its share of exact exchange set once to the inverse of the layer's electronic permittivity in r²SCAN. r²SCAN adds the shifts from a finer k-mesh and from spin–orbit coupling. The potentials at the atoms of an r²SCAN superlattice line up the two layers, whose middles are held while the interfaces relax, and the barriers are the mean of its two interfaces'."}, "check_against_measurements": {"summary": "The barrier for holes was compared with five measured junctions (Schafranek et al., 2011; Treske et al., 2015; Baniecki et al., 2017; Kim et al., 2019; Hoffmann et al., 2026), which are too few for a verdict. Two of the five are photoemission values that their authors think 0.3 and 0.4 eV too small, and two more junctions were left out since laboratories disagree. Its mean error was 0.58 eV in a value, more than the measured values' mean size of 0.34 eV, and 0.43 eV in a change between two junctions, which beats predicting no change (0.73 eV) only through one of the five. Two barriers calculated as 1.1 eV were measured as 0.16 and 0.30 eV, and one calculated as −0.54 eV as 0.15 eV. HSE06, which hadn't been chosen beforehand, did better on the same five, with 0.37 eV in a value and 0.16 eV in a change. The barrier for electrons did worse than predicting no change, with a mean error of 1.2 eV on six junctions, whose values were derived from valence offsets and gaps, or from tunnelling fits that their authors call underestimates (Kim et al., 2017 and 2019; Cho et al., 2021). Alloys and the gaps are unchecked.", "properties": {"barrier for holes": {"bar": "missed, with too few cases, an error in a change of 0.43 eV, against a bar of 0.35 and 0.73 for predicting no change, and an error in a value of 0.58 eV, against a bar of 0.17", "least_change_taken_as_resolved": "0.75 eV"}}, "failed": {"barrier for electrons": "an error in a change of 0.83 eV, against a bar of 0.13 and 0.27 for predicting no change"}}, "warnings": "An alloy is one small ordered cell, the interfaces are undoped, and the atoms don't vibrate. Whether a layer could be grown, or would relax its strain, separate or take another structure, is untested. Each bulk layer keeps a centre of inversion, so a ferroelectric is calculated unpolarised. The superlattice's free planes can polarise. In five junctions with a titanate, barring their moves in the plane changed the r²SCAN line-up by up to 0.05 eV. Relaxed in the DFT code's r²SCAN, eleven alloys' lattice constants lay from 0.1% below to 0.8% above the interpolated ones, so an alloy's strains can be out by that much. Two B cations in equal amounts are in rock-salt order, whose gap may be far from a random alloy's. The layers share an AO plane at one interface and a BO₂ plane at the other, and the barriers are the mean of the two. Those planes leave no charge even where the cations' valences differ, so any electron gas is left out.", "definitions": "The barrier for electrons is the second layer's conduction edge less the first's, and that for holes is the first's valence edge less the second's. Of the four methods, the last is the result, and the only one that the check against measurements speaks of. The substrate only sets the lattice in the plane. Strain is positive under tension, against a lattice that in an alloy is interpolated linearly between calculated ones.", "barriers_from_the_first_layer_into_the_second_eV": {"r²SCAN": {"electrons": 2.398, "holes": 0.173}, "HSE06": {"electrons": 2.552, "holes": 0.203}, "dielectric-dependent hybrid": {"electrons": 2.702, "holes": 0.554}, "that hybrid with spin–orbit coupling": {"electrons": 2.739, "holes": 0.548}}, "calculated_alignment": "straddling (type I)", "layers": [{"material": "KNbO₃", "is_an_ordered_model_of_an_alloy": false, "strains_along_the_cell_vectors_in_the_plane_percent": [0.34, 0.34], "principal_strains_in_the_plane_percent": [0.34, 0.34], "strain_along_the_growth_percent": -0.12, "mean_bonds_A": {"Nb–O": 2.002}, "mean_B_O_B_angles_degrees": {"in the plane": 180.0, "across the plane": 180.0}, "electronic_permittivity_r2scan": 5.75, "share_of_exact_exchange": 0.174, "orbitals_of_the_edges_r2scan": {"valence": {"O 2p": 1.0}, "conduction": {"Nb 4d": 1.0}}, "gap_eV": {"r²SCAN": 1.926, "HSE06": 2.804, "dielectric-dependent hybrid": 2.911, "that hybrid with spin–orbit coupling": 2.868}, "structure_before_relaxing_A": {"symbols": ["O", "O", "O", "O", "O", "O", "O", "O", "O", "O", "O", "O", "Nb", "Nb", "Nb", "Nb", "K", "K", "K", "K"], "cell": [[5.671, 0.0, 0.0], [0.0, 5.671, 0.0], [0.0, 0.0, 7.975923]], "positions": [[1.275975, 1.559525, -0.199426], [4.111475, 1.275975, 0.199426], [1.559525, 4.395025, -0.199426], [4.395025, 4.111475, 0.199426], [0.28351, 0.0, 1.993981], [2.55199, 2.8355, 1.993981], [1.275975, 1.559525, 4.187388], [4.111475, 1.275975, 3.788535], [1.559525, 4.395025, 4.187388], [4.395025, 4.111475, 3.788535], [-0.28351, 0.0, 5.981943], [3.11901, 2.8355, 5.981943], [0.0, 0.0, 0.0], [2.8355, 2.8355, 0.0], [0.0, 0.0, 3.987962], [2.8355, 2.8355, 3.987962], [2.8355, 0.0, 1.993981], [0.0, 2.8355, 1.993981], [2.8355, 0.0, 5.981943], [0.0, 2.8355, 5.981943]]}, "structure_after_relaxing_A": {"symbols": ["O", "O", "O", "O", "O", "O", "O", "O", "O", "O", "O", "O", "Nb", "Nb", "Nb", "Nb", "K", "K", "K", "K"], "cell": [[5.671, 0.0, 0.0], [0.0, 5.671, 0.0], [0.0, 0.0, 7.98212]], "positions": [[1.417766, 1.417753, 7.982119], [4.253266, 1.417747, 1e-06], [1.417734, 4.253253, 7.982119], [4.253234, 4.253247, 1e-06], [6e-06, 1.4e-05, 1.99553], [2.835494, 2.835514, 1.99553], [1.417766, 1.417753, 3.991061], [4.253266, 1.417747, 3.991059], [1.417734, 4.253253, 3.991061], [4.253234, 4.253247, 3.991059], [5.670994, -1.4e-05, 5.98659], [2.835506, 2.835486, 5.98659], [-0.0, -0.0, 0.0], [2.8355, 2.8355, 0.0], [-0.0, -0.0, 3.99106], [2.8355, 2.8355, 3.99106], [2.835521, -4e-06, 1.99553], [-2.1e-05, 2.835496, 1.99553], [2.835479, 4e-06, 5.98659], [2.1e-05, 2.835504, 5.98659]]}}, {"material": "CaZrO₃", "is_an_ordered_model_of_an_alloy": false, "strains_along_the_cell_vectors_in_the_plane_percent": [0.0, 0.0], "principal_strains_in_the_plane_percent": [-0.0, -0.0], "strain_along_the_growth_percent": -0.02, "mean_bonds_A": {"Zr–O": 2.099}, "mean_B_O_B_angles_degrees": {"in the plane": 146.1, "across the plane": 144.3}, "electronic_permittivity_r2scan": 4.26, "share_of_exact_exchange": 0.235, "orbitals_of_the_edges_r2scan": {"valence": {"O 2p": 0.99, "Zr 4p": 0.01}, "conduction": {"O 2p": 0.031, "Zr 4d": 0.968}}, "gap_eV": {"r²SCAN": 4.497, "HSE06": 5.56, "dielectric-dependent hybrid": 6.168, "that hybrid with spin–orbit coupling": 6.155}, "structure_before_relaxing_A": {"symbols": ["O", "O", "O", "O", "O", "O", "O", "O", "O", "O", "O", "O", "Zr", "Zr", "Zr", "Zr", "Ca", "Ca", "Ca", "Ca"], "cell": [[5.671, 0.0, 0.0], [0.0, 5.671, 0.0], [0.0, 0.0, 8.02]], "positions": [[1.275975, 1.559525, -0.2005], [4.111475, 1.275975, 0.2005], [1.559525, 4.395025, -0.2005], [4.395025, 4.111475, 0.2005], [0.28355, 0.0, 2.005], [2.55195, 2.8355, 2.005], [1.275975, 1.559525, 4.2105], [4.111475, 1.275975, 3.8095], [1.559525, 4.395025, 4.2105], [4.395025, 4.111475, 3.8095], [-0.28355, 0.0, 6.015], [3.11905, 2.8355, 6.015], [0.0, 0.0, 0.0], [2.8355, 2.8355, 0.0], [0.0, 0.0, 4.01], [2.8355, 2.8355, 4.01], [2.8355, 0.0, 2.005], [0.0, 2.8355, 2.005], [2.8355, 0.0, 6.015], [0.0, 2.8355, 6.015]]}, "structure_after_relaxing_A": {"symbols": ["O", "O", "O", "O", "O", "O", "O", "O", "O", "O", "O", "O", "Zr", "Zr", "Zr", "Zr", "Ca", "Ca", "Ca", "Ca"], "cell": [[5.671, 0.0, 0.0], [0.0, 5.671, 0.0], [0.0, 0.0, 8.018091]], "positions": [[1.128148, 1.7058, 7.564826], [3.963648, 1.1297, 0.453265], [1.707352, 4.5413, 7.564826], [4.542852, 3.9652, 0.453265], [0.603674, 0.229431, 2.004523], [2.231826, 3.064931, 2.004523], [1.128148, 1.7058, 4.46231], [3.963648, 1.1297, 3.555781], [1.707352, 4.5413, 4.46231], [4.542852, 3.9652, 3.555781], [5.067326, -0.229431, 6.013568], [3.439174, 2.606069, 6.013568], [0.0, 0.0, -0.0], [2.8355, 2.8355, -0.0], [0.0, 0.0, 4.009045], [2.8355, 2.8355, 4.009045], [2.89674, -0.261351, 2.004523], [-0.06124, 2.574149, 2.004523], [2.77426, 0.261351, 6.013568], [0.06124, 3.096851, 6.013568]]}}], "superlattice": {"thicknesses_A": {"CaZrO₃": 22.0, "KNbO₃": 25.9}, "atoms_held": [1, 3, 6, 8, 11, 14, 17, 20, 23, 26, 29, 31, 34, 36, 39, 42, 45, 48, 51, 53, 56, 59, 63, 66, 70, 73, 76, 79, 82, 85, 89, 92, 95, 98, 102, 105, 108, 111, 115, 118], "structure_before_relaxing_A": {"symbols": ["O", "O", "O", "O", "O", "O", "O", "O", "O", "O", "O", "O", "O", "O", "O", "O", "O", "O", "O", "O", "O", "O", "O", "O", "O", "O", "O", "O", "O", "O", "O", "O", "O", "Zr", "Zr", "Zr", "Zr", "Zr", "Zr", "Zr", "Zr", "Zr", "Zr", "Zr", "Ca", "Ca", "Ca", "Ca", "Ca", "Ca", "Ca", "Ca", "Ca", "Ca", "Ca", "O", "O", "O", "O", "O", "O", "O", "O", "O", "O", "O", "O", "O", "O", "O", "O", "O", "O", "O", "O", "O", "O", "O", "O", "O", "O", "O", "O", "O", "O", "O", "O", "O", "O", "O", "O", "O", "O", "O", "Nb", "Nb", "Nb", "Nb", "Nb", "Nb", "Nb", "Nb", "Nb", "Nb", "Nb", "Nb", "Nb", "K", "K", "K", "K", "K", "K", "K", "K", "K", "K", "K", "K", "K"], "cell": [[5.671, 0.0, 0.0], [0.0, 5.671, 0.0], [0.0, 0.0, 47.99164]], "positions": [[1.128148, 1.7058, 47.538375], [1.128148, 1.7058, 7.564826], [1.128148, 1.7058, 15.582917], [3.963648, 1.1297, 8.471356], [3.963648, 1.1297, 16.489447], [1.707352, 4.5413, 47.538375], [1.707352, 4.5413, 7.564826], [1.707352, 4.5413, 15.582917], [4.542852, 3.9652, 8.471356], [4.542852, 3.9652, 16.489447], [0.603674, 0.229431, 2.004523], [0.603674, 0.229431, 10.022614], [0.603674, 0.229431, 18.040705], [2.231826, 3.064931, 2.004523], [2.231826, 3.064931, 10.022614], [2.231826, 3.064931, 18.040705], [1.128148, 1.7058, 4.46231], [1.128148, 1.7058, 12.480401], [1.128148, 1.7058, 20.498492], [3.963648, 1.1297, 3.555781], [3.963648, 1.1297, 11.573872], [3.963648, 1.1297, 19.591963], [1.707352, 4.5413, 4.46231], [1.707352, 4.5413, 12.480401], [1.707352, 4.5413, 20.498492], [4.542852, 3.9652, 3.555781], [4.542852, 3.9652, 11.573872], [4.542852, 3.9652, 19.591963], [5.067326, 5.441569, 6.013568], [5.067326, 5.441569, 14.031659], [3.439174, 2.606069, 6.013568], [3.439174, 2.606069, 14.031659], [3.439174, 2.606069, 22.04975], [0.0, 0.0, 0.0], [0.0, 0.0, 8.018091], [0.0, 0.0, 16.036182], [2.8355, 2.8355, 8.018091], [2.8355, 2.8355, 16.036182], [0.0, 0.0, 4.009045], [0.0, 0.0, 12.027136], [0.0, 0.0, 20.045227], [2.8355, 2.8355, 4.009045], [2.8355, 2.8355, 12.027136], [2.8355, 2.8355, 20.045227], [2.89674, 5.409649, 2.004523], [2.89674, 5.409649, 10.022614], [2.89674, 5.409649, 18.040705], [5.60976, 2.574149, 2.004523], [5.60976, 2.574149, 10.022614], [5.60976, 2.574149, 18.040705], [2.77426, 0.261351, 6.013568], [2.77426, 0.261351, 14.031659], [0.06124, 3.096851, 6.013568], [0.06124, 3.096851, 14.031659], [0.06124, 3.096851, 22.04975], [1.417766, 1.417753, 24.045279], [1.417766, 1.417753, 32.027399], [1.417766, 1.417753, 40.009519], [4.253266, 1.417747, 24.045281], [4.253266, 1.417747, 32.027401], [4.253266, 1.417747, 40.009521], [4.253266, 1.417747, 1e-06], [1.417734, 4.253253, 24.045279], [1.417734, 4.253253, 32.027399], [1.417734, 4.253253, 40.009519], [4.253234, 4.253247, 24.045281], [4.253234, 4.253247, 32.027401], [4.253234, 4.253247, 40.009521], [4.253234, 4.253247, 1e-06], [6e-06, 1.4e-05, 26.04081], [6e-06, 1.4e-05, 34.02293], [6e-06, 1.4e-05, 42.00505], [2.835494, 2.835514, 26.04081], [2.835494, 2.835514, 34.02293], [2.835494, 2.835514, 42.00505], [1.417766, 1.417753, 28.036341], [1.417766, 1.417753, 36.018461], [1.417766, 1.417753, 44.000581], [4.253266, 1.417747, 28.036339], [4.253266, 1.417747, 36.018459], [4.253266, 1.417747, 44.000579], [1.417734, 4.253253, 28.036341], [1.417734, 4.253253, 36.018461], [1.417734, 4.253253, 44.000581], [4.253234, 4.253247, 28.036339], [4.253234, 4.253247, 36.018459], [4.253234, 4.253247, 44.000579], [5.670994, 5.670986, 22.04975], [5.670994, 5.670986, 30.03187], [5.670994, 5.670986, 38.01399], [5.670994, 5.670986, 45.99611], [2.835506, 2.835486, 30.03187], [2.835506, 2.835486, 38.01399], [2.835506, 2.835486, 45.99611], [0.0, 0.0, 24.04528], [0.0, 0.0, 32.0274], [0.0, 0.0, 40.00952], [2.8355, 2.8355, 24.04528], [2.8355, 2.8355, 32.0274], [2.8355, 2.8355, 40.00952], [2.8355, 2.8355, 0.0], [0.0, 0.0, 28.03634], [0.0, 0.0, 36.01846], [0.0, 0.0, 44.00058], [2.8355, 2.8355, 28.03634], [2.8355, 2.8355, 36.01846], [2.8355, 2.8355, 44.00058], [2.835521, 5.670996, 26.04081], [2.835521, 5.670996, 34.02293], [2.835521, 5.670996, 42.00505], [5.670979, 2.835496, 26.04081], [5.670979, 2.835496, 34.02293], [5.670979, 2.835496, 42.00505], [2.835479, 4e-06, 22.04975], [2.835479, 4e-06, 30.03187], [2.835479, 4e-06, 38.01399], [2.835479, 4e-06, 45.99611], [2.1e-05, 2.835504, 30.03187], [2.1e-05, 2.835504, 38.01399], [2.1e-05, 2.835504, 45.99611]]}, "structure_after_relaxing_A": {"symbols": ["O", "O", "O", "O", "O", "O", "O", "O", "O", "O", "O", "O", "O", "O", "O", "O", "O", "O", "O", "O", "O", "O", "O", "O", "O", "O", "O", "O", "O", "O", "O", "O", "O", "Zr", "Zr", "Zr", "Zr", "Zr", "Zr", "Zr", "Zr", "Zr", "Zr", "Zr", "Ca", "Ca", "Ca", "Ca", "Ca", "Ca", "Ca", "Ca", "Ca", "Ca", "Ca", "O", "O", "O", "O", "O", "O", "O", "O", "O", "O", "O", "O", "O", "O", "O", "O", "O", "O", "O", "O", "O", "O", "O", "O", "O", "O", "O", "O", "O", "O", "O", "O", "O", "O", "O", "O", "O", "O", "O", "Nb", "Nb", "Nb", "Nb", "Nb", "Nb", "Nb", "Nb", "Nb", "Nb", "Nb", "Nb", "Nb", "K", "K", "K", "K", "K", "K", "K", "K", "K", "K", "K", "K", "K"], "cell": [[5.671, 0.0, 0.0], [0.0, 5.671, 0.0], [0.0, 0.0, 47.99164]], "positions": [[1.223589, 1.718184, 47.902369], [1.128148, 1.7058, 7.564826], [1.128287, 1.695654, 15.550593], [3.963648, 1.1297, 8.471356], [3.933056, 1.115619, 16.466474], [1.704072, 4.491257, 47.917966], [1.707352, 4.5413, 7.564826], [1.686401, 4.535515, 15.590704], [4.542852, 3.9652, 8.471356], [4.527149, 3.974725, 16.528344], [0.52136, 0.210269, 2.03524], [0.603674, 0.229431, 10.022614], [0.571014, 0.287306, 18.030976], [2.334364, 3.004167, 2.001741], [2.231826, 3.064931, 10.022614], [2.23575, 3.01261, 18.023098], [1.132373, 1.684621, 4.465624], [1.128148, 1.7058, 12.480401], [0.973716, 1.841658, 20.463976], [3.917712, 1.072302, 3.580542], [3.963648, 1.1297, 11.573872], [3.956273, 1.185715, 19.582765], [1.702799, 4.518892, 4.442668], [1.707352, 4.5413, 12.480401], [1.678036, 4.56813, 20.202749], [4.583767, 3.908567, 3.585634], [4.542852, 3.9652, 11.573872], [4.492892, 4.009323, 19.765103], [5.053981, 5.429427, 6.024188], [5.067326, 5.441569, 14.031659], [3.448558, 2.594467, 6.018374], [3.439174, 2.606069, 14.031659], [3.203142, 2.815855, 22.13475], [0.012383, -0.041227, 0.042364], [0.0, 0.0, 8.018091], [-0.020665, 0.019228, 16.028444], [2.8355, 2.8355, 8.018091], [2.826975, 2.834279, 16.02693], [-0.027944, -0.004505, 4.034525], [0.0, 0.0, 12.027136], [0.020835, 0.035977, 20.005936], [2.856491, 2.825183, 4.029025], [2.8355, 2.8355, 12.027136], [2.744401, 2.815084, 20.018707], [2.838991, 5.426729, 1.958569], [2.89674, 5.409649, 10.022614], [2.859111, 5.40884, 18.06599], [5.632225, 2.597636, 1.960322], [5.60976, 2.574149, 10.022614], [5.569696, 2.625022, 18.122322], [2.761348, 0.256341, 6.001876], [2.77426, 0.261351, 14.031659], [0.068352, 3.092168, 6.006293], [0.06124, 3.096851, 14.031659], [-0.079739, 3.116664, 22.066122], [1.401833, 1.418293, 23.92535], [1.417766, 1.417753, 32.027399], [1.422277, 1.46489, 40.002762], [4.288936, 1.409883, 24.136812], [4.253266, 1.417747, 32.027401], [4.248268, 1.465156, 40.015622], [4.030788, 1.319934, 0.392089], [1.394516, 4.166628, 23.918598], [1.417734, 4.253253, 32.027399], [1.418458, 4.295104, 40.000551], [4.260071, 4.227762, 24.182535], [4.253234, 4.253247, 32.027401], [4.253673, 4.295951, 40.013682], [4.401135, 4.067726, 0.415234], [0.09239, -0.036806, 26.05337], [6e-06, 1.4e-05, 34.02293], [0.022081, 0.011057, 41.989607], [2.788945, 2.79354, 26.054227], [2.835494, 2.835514, 34.02293], [2.814029, 2.852903, 42.010543], [1.426508, 1.382994, 28.069963], [1.417766, 1.417753, 36.018461], [1.417775, 1.412295, 44.028758], [4.276126, 1.381531, 28.021298], [4.253266, 1.417747, 36.018459], [4.25617, 1.417723, 43.951829], [1.437166, 4.218918, 28.066561], [1.417734, 4.253253, 36.018461], [1.432129, 4.238265, 44.030835], [4.257196, 4.219058, 28.021574], [4.253234, 4.253247, 36.018459], [4.247804, 4.243663, 43.952225], [5.482276, 5.490413, 22.156621], [5.668256, 5.651277, 30.035017], [5.670994, 5.670986, 38.01399], [5.567437, 5.665163, 45.943205], [2.853925, 2.81652, 30.036043], [2.835506, 2.835486, 38.01399], [2.961344, 2.842861, 46.033781], [-0.000784, 0.146815, 24.056583], [0.0, 0.0, 32.0274], [0.000743, -0.120757, 40.020208], [2.864666, 2.970735, 24.051153], [2.8355, 2.8355, 32.0274], [2.833091, 2.718652, 39.999669], [2.763827, 2.817244, 0.013481], [0.018532, 0.133548, 28.044004], [0.0, 0.0, 36.01846], [-0.004488, 0.158505, 44.013383], [2.843676, 2.968993, 28.041766], [2.8355, 2.8355, 36.01846], [2.847615, 2.987829, 43.978117], [2.849049, 5.735515, 26.066448], [2.835521, 5.670996, 34.02293], [2.833927, 5.688277, 41.996445], [5.690813, 2.89989, 26.075548], [5.670979, 2.835496, 34.02293], [5.676066, 2.849432, 41.996498], [2.838408, 0.098438, 22.091807], [2.844437, 0.029645, 30.050335], [2.835479, 4e-06, 38.01399], [2.834444, 0.079761, 45.946095], [0.004413, 2.865305, 30.050078], [2.1e-05, 2.835504, 38.01399], [-0.006575, 2.914577, 45.944959]]}}, "run_times": ["r²SCAN relaxation of a strained layer in the DFT code, 4 runs (20 atoms): 23 to 65 s each on 16 vCPUs (AMD EPYC, Intel Xeon).", "r²SCAN bands and permittivity of a strained layer in the DFT code, 2 runs (20 atoms): 47 to 131 s each on 16 vCPUs (AMD EPYC, Intel Xeon).", "r²SCAN, HSE06, dielectric-dependent hybrid and spin–orbit levels of a strained layer in the DFT code, 2 runs (20 atoms): 59 to 105 s each on 16 vCPUs (AMD EPYC).", "r²SCAN relaxation of the superlattice (120 atoms): 342 s on 16 vCPUs (Intel Xeon)."]}